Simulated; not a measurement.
{"formula": "SrPdF6", "space_group": "R-3m", "property": "spin–orbit splittings at the band edges", "method": {"name": "r²SCAN with spin–orbit coupling", "program": "dft", "known_error": "In our tests on 11 semiconductors with no atom heavier than tellurium, r²SCAN's split-off energies were typically 5% under the measured ones (in Carrier and Wei, arXiv:cond-mat/0403409), while its gaps are usually too narrow, and its spin splittings have had only one test against measurement (Sakano et al., arXiv:1205.3005)."}, "notes": ["The bands, and so the gap, were made self-consistent with spin–orbit coupling, with no atom moved.", "The crystal has an inversion, which with time reversal keeps every level twofold, so no band's spins are split.", "Coordinates of k are in the reciprocal axes of the conventional cell.", "The remaining notes are on the crystal's structure and ground state.", "In our tests on compounds of Rh, Ir, Pd, Pt or Au with oxygen or a halogen, the gap in r²SCAN was typically 30 to 50% narrower than HSE06's, which may itself be too wide."], "caution": "The crystal's structure or ground state is in some doubt; see the notes after the results.", "structure": {"cell": {"a": 7.236, "c": 6.922}, "sites": [["Sr", "3a", 0, 0, 0], ["Pd", "3b", 0, 0, 0.5], ["F", "18h", 0.1188, 0.8812, 0.6733]], "relaxed_in": "r²SCAN", "starting_structure": "a calculated one from the Alexandria database"}, "values": {"r²SCAN_gap_without_the_coupling_eV": 2.47, "r²SCAN_gap_with_the_coupling_eV": 2.44, "valence_top_at": "zone-boundary point k = (0.5, 0.5, 0)", "conduction_bottom_at": "Γ", "valence_spin_splitting_meV": 0, "valence_spin_splitting_coefficient_α_eV_Å": 0, "conduction_spin_splitting_meV": 0, "conduction_spin_splitting_coefficient_α_eV_Å": 0}, "ground_state": {"method": "r²SCAN", "program": "dft", "energy_above_hull_meV_per_atom": 7, "magnetic_order": "none"}, "notes_on_the_results": {"notes": ["Without the coupling, neither edge is a threefold level that lies clear of the other bands, so no split-off energy is given.", "The remaining notes are on the crystal's structure and ground state.", "The crystal lies 7 meV per atom above another structure of this formula, one built by analogy with a form of BaIrF₆, in space group R-3."]}, "run_times": {"this_property": ["r²SCAN+SOC single point with band energies (8 atoms, 100 k-points, with a search for the band edges over many further k-points): 10 s on 16 vCPUs (AMD EPYC)."]}}